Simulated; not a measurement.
{"material": "amorphous Si₈₇Ca₁₃ oxide", "nominal_atomic_percent": {"Ca": 4.53, "O": 65.16, "Si": 30.31}, "how_its_cells_were_made": "The learned potential PET-MAD-S 1.6 cooled 6 melts of about 100 atoms (starting temperature 4000 to 4400 K) at 88 to 98 K/ps, with its pressure corrected to DFT's, to 45% of their starting temperature, and then to 300 K in a few ps. VASP, in r²SCAN+rVV10 without spin, then relaxed each glass's atoms and volume at 0 K. Springs kept the hot anions from pairing. So fast a quench leaves more disorder than a real glass has, and the composition may really crystallise or unmix.", "cell": "Number 5 of 6. One cell's values scatter about the glass's.", "atoms_in_the_cell": {"Ca": 5, "O": 65, "Si": 30}, "structure": {"method": "A learned potential's quench, last relaxed in r²SCAN+rVV10 by our DFT code.", "cubic_cell_side_angstrom": 11.473, "positions_angstrom": {"Ca": [[8.48, 4.58, 6.42], [0.06, 5.28, 7.25], [9.08, 11.41, 1.44], [4.54, 3.23, 6.19], [9.09, 3.5, 2.12]], "O": [[6.52, 4.88, 1.01], [3.36, 6.95, 10.34], [9.93, 6.27, 5.87], [5.1, 5.28, 3.35], [8.98, 10.47, 6.0], [10.61, 8.95, 1.6], [2.21, 11.18, 8.63], [10.37, 3.24, 6.59], [3.07, 8.59, 8.33], [4.81, 1.24, 6.86], [7.29, 7.01, 11.17], [9.26, 4.55, 4.04], [5.98, 8.87, 1.16], [9.61, 2.58, 9.68], [0.26, 0.94, 10.07], [1.27, 0.42, 3.14], [7.62, 10.49, 3.77], [9.59, 8.85, 4.04], [8.09, 9.5, 11.26], [10.16, 11.28, 3.61], [8.35, 1.48, 2.77], [5.79, 10.45, 5.82], [1.6, 5.66, 0.43], [9.39, 5.02, 8.48], [11.08, 2.36, 3.16], [0.81, 1.78, 7.69], [1.85, 3.8, 3.04], [3.37, 9.28, 1.55], [4.84, 10.53, 8.34], [6.72, 3.35, 3.07], [8.29, 7.91, 1.95], [4.51, 6.29, 8.16], [2.72, 4.21, 5.53], [10.44, 6.67, 3.1], [5.1, 10.33, 3.21], [4.69, 2.05, 10.89], [4.66, 7.81, 3.23], [4.49, 3.64, 8.62], [3.42, 9.97, 10.53], [11.15, 4.55, 10.37], [10.76, 6.77, 0.23], [3.93, 6.21, 1.29], [6.3, 5.07, 9.77], [10.11, 1.77, 0.67], [8.6, 4.63, 11.05], [9.36, 0.03, 10.55], [1.33, 8.52, 0.06], [3.51, 4.35, 10.88], [0.4, 5.2, 4.71], [8.85, 9.93, 8.56], [2.49, 2.21, 9.59], [9.82, 0.79, 7.58], [1.79, 6.23, 8.26], [4.5, 3.28, 1.74], [10.51, 9.07, 10.42], [11.42, 1.02, 5.46], [6.07, 1.06, 4.18], [7.18, 0.2, 7.61], [1.34, 2.15, 1.15], [11.19, 4.34, 1.49], [3.53, 0.85, 1.61], [2.62, 6.18, 3.68], [6.27, 4.6, 7.07], [6.11, 1.26, 1.51], [1.55, 10.97, 0.69]], "Si": [[11.22, 8.33, 0.19], [2.45, 9.67, 0.29], [0.66, 3.18, 2.2], [10.91, 1.79, 6.82], [7.16, 5.4, 11.07], [3.12, 5.81, 11.42], [4.67, 1.83, 1.01], [8.68, 11.13, 7.45], [5.67, 4.27, 2.24], [5.45, 4.99, 8.38], [3.39, 10.07, 8.9], [9.1, 10.31, 4.44], [5.6, 11.4, 7.18], [10.32, 5.68, 4.44], [7.39, 8.29, 0.65], [3.79, 3.06, 9.96], [9.75, 8.03, 2.68], [1.92, 0.72, 1.67], [3.1, 6.98, 8.7], [6.11, 10.9, 4.32], [10.28, 1.42, 10.6], [0.07, 5.34, 0.23], [4.79, 9.08, 2.26], [1.93, 4.83, 4.33], [1.47, 1.11, 8.99], [3.99, 6.39, 2.91], [11.36, 0.92, 3.88], [9.64, 4.21, 9.79], [6.82, 1.73, 2.92], [9.19, 9.95, 10.12]]}}, "density": {"method": "The volume that VASP's r²SCAN+rVV10 gave after the learned potential's quench.", "known_error": "It was 4% from the measured density (root mean square) in 45 oxide glasses and dense films.", "g_per_cm3": 2.29}, "thermal_conductivity": {"method": "Calculated by the harmonic theory of Allen and Feldman, in r²SCAN+rVV10 without spin, by our plane-wave PAW DFT code. That relaxed the cell's atoms again at its volume, to 0.003 eV/Å, and found its force constants by perturbation theory, at 500 eV and Γ. They were interpolated to 4×4×4 wavevectors, with the long-ranged forces of the Born charges. A mode's diffusivity sums its couplings to the others by the heat flux, and we gave that sum's delta function a Gaussian's standard deviation of 1.4 meV, which is four spacings of the lower half of the modes. The modes have Bose–Einstein statistics, and the structure is frozen at every temperature. Anharmonicity, the long free paths of sound waves, any electrons' heat and a film's interfaces are left out.", "known_error": "It usually reads low, and it failed its check on films. For about 55 bulk oxide glasses at room temperature, it gave a median 0.8 of the measured value, and 0.65 to 1.1 for eight in ten. About a quarter of those were measured as diffusivities, which we multiplied by our own heat capacities. For 19 oxide and nitride films the median was 0.8 too, but that range was 0.5 to 1.6, and it predicted the changes between one laboratory's films no better than assuming none. In–Zn and In–Ga–Zn oxides read 0.45 to 0.75, and no oxide of Hf or Zr could be checked. Other temperatures are nearly unchecked, and the cold values can be much lower still, as Si₃N₄'s was at 100 K.", "at_300_k_w_per_m_k": 0.874, "along_x_y_and_z_at_300_k_w_per_m_k": [0.941, 0.896, 0.783], "by_temperature_w_per_m_k": {"100 K": 0.439, "150 K": 0.609, "200 K": 0.727, "250 K": 0.811, "300 K": 0.874, "400 K": 0.96, "500 K": 1.01, "600 K": 1.05}}, "dielectric_response": {"method": "Perturbation theory in r²SCAN+rVV10 by our DFT code, on a shifted 2×2×2 mesh, with the ions' part from the harmonic modes at Γ. One soft mode can dominate that part in a cell.", "known_error": "These weren't themselves checked against measurements. In 356 oxide cells both constants were a median 2% above those of a method in VASP, whose static constant erred by about 25% against measured oxides. That one was 1.6 to 1.8 times too high for five of nine films with much La or Zr, and only 0.4 to 0.6 of the four highest measured constants, those of Nb₂O₅, SrTa₂O₆, LaLuO₃ and a bismuth borate.", "electronic_dielectric_constant": 2.23, "static_dielectric_constant": 4.62, "mean_born_charges_e": {"Ca": 2.28, "O": -1.65, "Si": 3.2}}, "run_times": ["r²SCAN+rVV10 relaxation, perturbation theory with a field and Allen–Feldman sums in our DFT code (100 atoms): 450 s on 16 vCPUs (AMD EPYC)."]}